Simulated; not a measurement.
{"formula": "KSn2(PO4)3", "space_group": "R-3", "property": "elastic stiffness", "method": {"name": "r²SCAN, from the stresses under strains of about 1% with the atoms relaxed, at 0 K", "program": "dft", "known_error": "In our tests of r²SCAN on semiconductors and insulators without moments, the bulk modulus was typically 6% from the measured one (167 crystals), and the shear modulus 4%, mostly too high (57)."}, "notes": ["The constants are the independent ones, in Voigt's notation, with x along a and y in the plane of a and b.", "The first three moduli are a polycrystal's, as Hill's means of Reuss's and Voigt's bounds, and they give the sound speeds and the Debye temperature. The hydrostatic bulk modulus is a single crystal's, in the limit of zero pressure. The minimum conductivity is Cahill's estimate of what vibrations alone would carry in the same solid fully disordered, at high temperature, and isn't the crystal's.", "An elastically stable crystal can still have unstable vibrations.", "The values leave out spin–orbit coupling.", "The remaining notes are on the crystal's structure and ground state.", "The gap in r²SCAN is typically 20 to 30% too narrow, by our tests."], "values": {"bulk_modulus_GPa": 60.4, "shear_modulus_GPa": 52.0, "young_modulus_GPa": 121, "poisson_ratio": 0.17, "elastically_stable": true, "elastic_constants_GPa": {"C11": 107, "C12": 9.7, "C13": 45.6, "C33": 160, "C44": 64.9, "C14": -7.1, "C15": 1.8}, "density_g_per_cm3": 3.9, "hydrostatic_bulk_modulus_GPa": 57.0, "bulk_modulus_bounds_GPa": [57.0, 63.9], "shear_modulus_bounds_GPa": [50.1, 53.8], "universal_anisotropy_index": 0.49, "bulk_over_shear_modulus": 1.16, "young_moduli_along_x_y_z_GPa": [92.9, 92.9, 124], "linear_compressibilities_along_x_y_z_per_TPa": [7.9, 7.9, 1.75], "longitudinal_sound_speed_km_per_s": 5.77, "transverse_sound_speed_km_per_s": 3.65, "mean_sound_speed_km_per_s": 4.02, "debye_temperature_K": 505, "minimum_lattice_thermal_conductivity_W_per_m_K": 1.3}, "measured": ["Measured: density 3.9443 g/cm³ (NASICON type, single crystal, 298 K, X-ray density, single-crystal X-ray diffraction)."], "structure": {"cell": {"a": 8.362, "c": 23.667}, "sites": [["K", "3a", 0, 0, 0], ["K", "3b", 0, 0, 0.5], ["Sn", "6c", 0, 0, 0.1478], ["Sn", "6c", 0, 0, 0.3462], ["P", "18f", 0.0002, 0.29, 0.2505], ["O", "18f", 0.0261, 0.2134, 0.1947], ["O", "18f", 0.032, 0.8298, 0.0926], ["O", "18f", 0.0762, 0.8582, 0.3995], ["O", "18f", 0.085, 0.8556, 0.7025]], "relaxed_in": "r²SCAN", "starting_structure": "a measured one from the Crystallography Open Database"}, "ground_state": {"method": "r²SCAN", "program": "dft", "energy_above_hull_meV_per_atom": 0, "magnetic_order": "none"}, "run_times": {"this_property": ["r²SCAN relaxation in a fixed cell for the elastic constants, 5 runs (36 atoms, 50 k-points): from 11 s (2 steps) to 47 s (5 steps) on 16 vCPUs (AMD EPYC), summing to 2.8 min."]}}